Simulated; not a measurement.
{"material": "amorphous Sc₂Ti₂O₇ on AlGaAs₂", "family": "amorphous insulators on silicon, germanium and other cubic channels", "design": {"channel": "AlGaAs2", "host": "Ti", "guest": "Sc", "share": 0.5, "nitrogen": 0}, "what": "one periodic stack of amorphous Sc₂Ti₂O₇ and AlGaAs₂(001), with two interfaces", "formula": "Al24Ga24Sc24Ti24As40O96", "method": "A stack is periodic, with two abrupt interfaces on AlGaAs₂(001), and has no native oxide, interlayer, hydrogen or fixed charge. Both of the channel's faces end in Al and Ga. The insulator has just enough extra anions to take the electrons of the faces' cut bonds. The channel is an unstrained, ordered cell of eight atoms, and not a random alloy. The insulator was melted and quenched between the faces by the learned potential PET-MAD, with every mass set to 25 u, under restraints that keep the channel whole, its back bonds free of anions, the anions apart and the film unpolarised. Then r²SCAN relaxed it for up to about eight steps at one k-point, with the channel's inner planes held, and lined up the two sides by the potentials at their atoms. The insulator's edges are medians over 6 cells of the glass alone, which PET-MAD quenched and r²SCAN relaxed. They are from PBE0 with 1/ε∞ of exact exchange, in one snapshot of PET-MAD's zero-point and 300 K vibrations. The channel's edges are HSE06's at r²SCAN's lattice, with the valence edge raised as spin–orbit coupling raises r²SCAN's. The code is our DFT code, but for the channel's lattice and spin–orbit shift and the glass's ε∞, which are VASP's.", "check_against_measurements": {"summary": "This method failed its check, against internal photoemission from one group on 12 channels and photoemission from seven groups on silicon. Between channels, a change in the insulator's conduction edge over the channel's valence edge was 0.68 eV off (root mean square), where 0.5 was allowed and predicting no change gives 0.70. A change of insulator was 0.69 eV off for electrons, against 0.64, and 0.87 for holes, against 0.92. Without silica, both were about twice as far off as predicting no change. Against internal photoemission, the conduction edges of insulators other than silica lay 0.5 eV too low on silicon, on average, and 0.5 eV too high on germanium. Barriers for holes were 0.7 eV too high on average, and Al₂O₃'s and HfO₂'s on silicon 0.9 to 2.3 eV too high. Nine of the alloy channels weren't compared, SiGe among them. The channel's gap, which the barrier for electrons subtracts, is unchecked, as are the density, the permittivity and the bonds.", "properties": {}}, "caveats": ["The potential feels no long-range field, and it sets where the ions near the interface end up, and so the interface's dipole. Melting eight pairs again in r²SCAN moved their mean barriers by up to 0.7 eV, and the standard errors leave that out.", "A stack has a gap if r²SCAN gives it over 0.3 eV at its one k-point. The others are averaged in, and the mean is unsound if they are the majority.", "By our own rule, a cell is partly crystallised if its cations' strongest Bragg peak is over half a perfect crystal's. Glassy ones have 0.15 to 0.4 of it, and some lie between.", "The hybrid's gaps of these glasses can miss those of real films by about 2 eV either way. Silica's is 9.9 eV against a measured 8.9 (Afanas'ev and Stesmans, 2000)."], "this_stack": {"electron_barrier_ev": 0.251, "hole_barrier_ev": 3.1, "r2scan_gap_at_one_k_point_ev": 1.082}, "mean_of_all_stacks": {"electron_barrier_ev": 0.323, "hole_barrier_ev": 3.029, "percent_with_a_gap": 100.0}, "partly_crystallised": false, "strongest_bragg_peak_of_the_cations": 0.206, "mean_atom_of_the_channel_faces": {"bonds_to_insulator_anions": 2.062, "bonds_to_insulator_cations": 0.188, "bonds_along_the_face": 0.0, "share_with_under_four_bonds": 0.0}, "largest_force_left_ev_angstrom": 0.074, "quench_ps": 14.4, "structure_from_learned_potential": {"lattice_angstrom": [[11.347, 0.0, 0.0], [0.0, 11.347, 0.0], [0.0, 0.0, 30.59]], "sites_fractional": [["Al", 0.0147, 0.0105, 0.4554], ["Ga", 0.2379, 0.2224, 0.4615], ["Al", 0.0299, 0.5018, 0.4944], ["Ga", 0.2304, 0.7051, 0.4711], ["Al", 0.525, 0.029, 0.4662], ["Ga", 0.716, 0.2372, 0.4551], ["Al", 0.5332, 0.5359, 0.4671], ["Ga", 0.7481, 0.7328, 0.4561], ["As", 0.1232, 0.383, 0.4255], ["As", 0.3779, 0.1159, 0.4165], ["As", 0.1253, 0.8565, 0.4208], ["As", 0.3771, 0.6223, 0.4203], ["As", 0.6144, 0.3859, 0.415], ["As", 0.8653, 0.1221, 0.4129], ["As", 0.6241, 0.8794, 0.4194], ["As", 0.8906, 0.6086, 0.4207], ["Al", 0.0022, 0.2563, 0.3735], ["Ga", 0.2462, 0.9908, 0.3721], ["Al", 0.9949, 0.7429, 0.3722], ["Ga", 0.2494, 0.4965, 0.3742], ["Al", 0.4962, 0.2508, 0.3707], ["Ga", 0.746, 0.995, 0.3689], ["Al", 0.4959, 0.7513, 0.3727], ["Ga", 0.7559, 0.5025, 0.3717], ["As", 0.1246, 0.125, 0.3246], ["As", 0.3754, 0.375, 0.3246], ["As", 0.1246, 0.625, 0.3246], ["As", 0.3754, 0.875, 0.3246], ["As", 0.6246, 0.125, 0.3246], ["As", 0.8754, 0.375, 0.3246], ["As", 0.6246, 0.625, 0.3246], ["As", 0.8754, 0.875, 0.3246], ["Al", 0.0, 0.0, 0.2782], ["Ga", 0.25, 0.25, 0.2782], ["Al", 0.0, 0.5, 0.2782], ["Ga", 0.25, 0.75, 0.2782], ["Al", 0.5, 0.0, 0.2782], ["Ga", 0.75, 0.25, 0.2782], ["Al", 0.5, 0.5, 0.2782], ["Ga", 0.75, 0.75, 0.2782], ["As", 0.1246, 0.375, 0.2318], ["As", 0.3754, 0.125, 0.2318], ["As", 0.1246, 0.875, 0.2318], ["As", 0.3754, 0.625, 0.2318], ["As", 0.6246, 0.375, 0.2318], ["As", 0.8754, 0.125, 0.2318], ["As", 0.6246, 0.875, 0.2318], ["As", 0.8754, 0.625, 0.2318], ["Al", 0.0, 0.25, 0.1855], ["Ga", 0.25, 0.0, 0.1855], ["Al", 0.0, 0.75, 0.1855], ["Ga", 0.25, 0.5, 0.1855], ["Al", 0.5, 0.25, 0.1855], ["Ga", 0.75, 0.0, 0.1855], ["Al", 0.5, 0.75, 0.1855], ["Ga", 0.75, 0.5, 0.1855], ["As", 0.1246, 0.125, 0.1391], ["As", 0.3754, 0.375, 0.1391], ["As", 0.1246, 0.625, 0.1391], ["As", 0.3754, 0.875, 0.1391], ["As", 0.6246, 0.125, 0.1391], ["As", 0.8754, 0.375, 0.1391], ["As", 0.6246, 0.625, 0.1391], ["As", 0.8754, 0.875, 0.1391], ["Al", 0.998, 0.0043, 0.0941], ["Ga", 0.2496, 0.2526, 0.0914], ["Al", 0.0036, 0.5009, 0.0912], ["Ga", 0.252, 0.7465, 0.0915], ["Al", 0.5041, 0.0001, 0.0911], ["Ga", 0.743, 0.2554, 0.0911], ["Al", 0.5032, 0.5014, 0.0902], ["Ga", 0.7506, 0.7473, 0.0906], ["As", 0.1244, 0.3737, 0.0433], ["As", 0.3902, 0.1397, 0.0454], ["As", 0.1216, 0.8776, 0.049], ["As", 0.3831, 0.6281, 0.0413], ["As", 0.6251, 0.3828, 0.0401], ["As", 0.8781, 0.1341, 0.0486], ["As", 0.6237, 0.8705, 0.0418], ["As", 0.8862, 0.632, 0.0443], ["Al", 0.9759, 0.2691, 0.9958], ["Ga", 0.2674, 0.9934, 0.0122], ["Al", 0.9847, 0.7823, 0.9969], ["Ga", 0.2688, 0.4833, 0.9993], ["Al", 0.4847, 0.2785, 0.9892], ["Ga", 0.7725, 0.9918, 0.0057], ["Al", 0.4799, 0.773, 0.9897], ["Ga", 0.7867, 0.4869, 0.9979], ["Sc", 0.1815, 0.9063, 0.8442], ["O", 0.2996, 0.2021, 0.5195], ["O", 0.3208, 0.8851, 0.8007], ["O", 0.3754, 0.8871, 0.9853], ["O", 0.4549, 0.5383, 0.6029], ["Ti", 0.0454, 0.5, 0.8385], ["O", 0.3117, 0.8563, 0.6978], ["O", 0.6389, 0.7527, 0.587], ["O", 0.7477, 0.0502, 0.9481], ["O", 0.3971, 0.0752, 0.59], ["O", 0.1188, 0.471, 0.7793], ["Sc", 0.8796, 0.9314, 0.9145], ["Sc", 0.1392, 0.1491, 0.6776], ["O", 0.2742, 0.0395, 0.8733], ["O", 0.6791, 0.4771, 0.5601], ["O", 0.0871, 0.1647, 0.5589], ["O", 0.3345, 0.4216, 0.6669], ["O", 0.4149, 0.3015, 0.8677], ["Ti", 0.114, 0.8998, 0.604], ["O", 0.0893, 0.4513, 0.6119], ["Ti", 0.9868, 0.7709, 0.7995], ["O", 0.7317, 0.0225, 0.6552], ["O", 0.2081, 0.5164, 0.8565], ["O", 0.7428, 0.4387, 0.8732], ["O", 0.8799, 0.3716, 0.9769], ["O", 0.5988, 0.1547, 0.4886], ["O", 0.4249, 0.6526, 0.6789], ["Ti", 0.7171, 0.824, 0.8474], ["O", 0.9348, 0.01, 0.5062], ["O", 0.8133, 0.7861, 0.5109], ["Sc", 0.1829, 0.7318, 0.7023], ["Ti", 0.901, 0.8903, 0.5443], ["O", 0.2143, 0.2443, 0.6188], ["O", 0.5502, 0.4902, 0.7307], ["Ti", 0.9219, 0.0447, 0.7678], ["O", 0.7396, 0.9735, 0.8704], ["O", 0.3257, 0.7884, 0.509], ["O", 0.0942, 0.7467, 0.8427], ["O", 0.4548, 0.5938, 0.8154], ["O", 0.3665, 0.3659, 0.9704], ["O", 0.8834, 0.8897, 0.9797], ["Sc", 0.0277, 0.637, 0.5844], ["O", 0.8448, 0.4395, 0.6573], ["O", 0.9435, 0.5971, 0.8012], ["O", 0.6732, 0.2123, 0.8662], ["Ti", 0.1736, 0.4368, 0.6659], ["Sc", 0.4152, 0.2446, 0.6487], ["O", 0.9816, 0.2011, 0.6429], ["Sc", 0.4929, 0.7089, 0.6206], ["O", 0.777, 0.7808, 0.6678], ["O", 0.481, 0.2859, 0.5803], ["O", 0.926, 0.3972, 0.7452], ["Sc", 0.3113, 0.4206, 0.9064], ["O", 0.4807, 0.9875, 0.5193], ["Sc", 0.7405, 0.6513, 0.5488], ["O", 0.89, 0.1725, 0.7993], ["O", 0.2012, 0.2509, 0.8936], ["Sc", 0.4963, 0.6677, 0.8763], ["O", 0.7406, 0.2322, 0.7093], ["O", 0.7919, 0.9782, 0.7412], ["Ti", 0.8025, 0.5869, 0.8934], ["O", 0.8274, 0.7712, 0.8896], ["Sc", 0.298, 0.5288, 0.7911], ["O", 0.1046, 0.3248, 0.6982], ["Ti", 0.0483, 0.2893, 0.5946], ["O", 0.1368, 0.6078, 0.5042], ["O", 0.1153, 0.7549, 0.6333], ["Ti", 0.5195, 0.439, 0.5649], ["O", 0.885, 0.2485, 0.5747], ["O", 0.5683, 0.2354, 0.9425], ["O", 0.9719, 0.565, 0.8878], ["O", 0.547, 0.8613, 0.6567], ["O", 0.8184, 0.801, 0.7992], ["Sc", 0.7935, 0.3095, 0.8295], ["O", 0.4982, 0.014, 0.9075], ["Ti", 0.1355, 0.1095, 0.9189], ["Sc", 0.6288, 0.0674, 0.7093], ["O", 0.3721, 0.8298, 0.5994], ["O", 0.6352, 0.5788, 0.6533], ["O", 0.686, 0.3888, 0.7849], ["Ti", 0.6377, 0.0958, 0.9078], ["Ti", 0.6225, 0.3303, 0.7307], ["O", 0.0428, 0.1753, 0.9583], ["Sc", 0.5779, 0.3579, 0.8927], ["O", 0.2447, 0.0271, 0.9526], ["O", 0.7771, 0.9347, 0.5792], ["Ti", 0.306, 0.1898, 0.8509], ["O", 0.5318, 0.2078, 0.7446], ["Sc", 0.8972, 0.3026, 0.6905], ["O", 0.0193, 0.1313, 0.7306], ["Sc", 0.1424, 0.6665, 0.9074], ["Ti", 0.5311, 0.1415, 0.5518], ["Ti", 0.2489, 0.1365, 0.5687], ["O", 0.9781, 0.9771, 0.6009], ["O", 0.4891, 0.7702, 0.932], ["O", 0.2253, 0.5424, 0.9445], ["O", 0.4746, 0.506, 0.9016], ["Ti", 0.3573, 0.8996, 0.5462], ["O", 0.5505, 0.3432, 0.6697], ["O", 0.2106, 0.9706, 0.5539], ["Sc", 0.0545, 0.2904, 0.7762], ["O", 0.0411, 0.7395, 0.7451], ["Sc", 0.759, 0.7896, 0.7342], ["O", 0.2766, 0.811, 0.8936], ["O", 0.0285, 0.3689, 0.5296], ["O", 0.6118, 0.7149, 0.7517], ["O", 0.5232, 0.9444, 0.7502], ["Sc", 0.8299, 0.0929, 0.6082], ["O", 0.8444, 0.6186, 0.7192], ["O", 0.8627, 0.639, 0.6055], ["O", 0.9795, 0.3571, 0.8344], ["O", 0.3009, 0.1817, 0.7058], ["O", 0.551, 0.8483, 0.8389], ["O", 0.668, 0.6517, 0.8538], ["O", 0.417, 0.1172, 0.8081], ["Sc", 0.61, 0.5673, 0.7882], ["O", 0.0537, 0.7482, 0.9491], ["O", 0.107, 0.5617, 0.695], ["O", 0.361, 0.3761, 0.7657], ["Ti", 0.3616, 0.2236, 0.7594], ["O", 0.1967, 0.0057, 0.6406], ["O", 0.752, 0.5759, 0.9468], ["O", 0.0314, 0.7962, 0.5559], ["O", 0.2911, 0.6626, 0.7492], ["Sc", 0.3866, 0.9593, 0.6516], ["Sc", 0.8323, 0.3988, 0.5459], ["O", 0.9093, 0.5557, 0.5296], ["O", 0.2161, 0.2181, 0.7995], ["O", 0.4682, 0.4638, 0.5109], ["Sc", 0.4338, 0.7652, 0.732], ["Ti", 0.7918, 0.5912, 0.659], ["O", 0.0227, 0.9371, 0.7981], ["Ti", 0.4905, 0.5019, 0.675], ["O", 0.6619, 0.1317, 0.577], ["O", 0.8219, 0.3015, 0.4935], ["Ti", 0.4592, 0.9557, 0.8042], ["Ti", 0.6952, 0.8713, 0.6307], ["O", 0.6449, 0.6302, 0.4872], ["O", 0.0404, 0.9969, 0.8919], ["Ti", 0.368, 0.9197, 0.9239], ["Sc", 0.9707, 0.203, 0.5098], ["O", 0.4926, 0.0952, 0.6683], ["Ti", 0.9838, 0.5493, 0.7434], ["O", 0.0975, 0.1356, 0.4687]]}, "structure_after_r2scan": {"lattice_angstrom": [[11.347, 0.0, 0.0], [0.0, 11.347, 0.0], [0.0, 0.0, 30.59]], "sites_fractional": [["Al", 0.0136, 0.0092, 0.4553], ["Ga", 0.2377, 0.2204, 0.4618], ["Al", 0.0257, 0.4973, 0.4936], ["Ga", 0.2246, 0.6999, 0.4725], ["Al", 0.5233, 0.0276, 0.4669], ["Ga", 0.7151, 0.235, 0.4558], ["Al", 0.5318, 0.535, 0.4674], ["Ga", 0.747, 0.7317, 0.4566], ["As", 0.1242, 0.3815, 0.4263], ["As", 0.3777, 0.1148, 0.4169], ["As", 0.1249, 0.8537, 0.4218], ["As", 0.3747, 0.6221, 0.4209], ["As", 0.6144, 0.3846, 0.4158], ["As", 0.8643, 0.1217, 0.4133], ["As", 0.6239, 0.8784, 0.4204], ["As", 0.8892, 0.6073, 0.4213], ["Al", 0.0015, 0.256, 0.3737], ["Ga", 0.246, 0.9897, 0.3723], ["Al", 0.994, 0.7421, 0.3723], ["Ga", 0.2493, 0.4969, 0.3738], ["Al", 0.4958, 0.2501, 0.3708], ["Ga", 0.7447, 0.9937, 0.3689], ["Al", 0.4951, 0.7512, 0.373], ["Ga", 0.7551, 0.5013, 0.3717], ["As", 0.1246, 0.125, 0.3246], ["As", 0.3754, 0.375, 0.3246], ["As", 0.1246, 0.625, 0.3246], ["As", 0.3754, 0.875, 0.3246], ["As", 0.6246, 0.125, 0.3246], ["As", 0.8754, 0.375, 0.3246], ["As", 0.6246, 0.625, 0.3246], ["As", 0.8754, 0.875, 0.3246], ["Al", 0.0, 0.0, 0.2782], ["Ga", 0.25, 0.25, 0.2782], ["Al", 0.0, 0.5, 0.2782], ["Ga", 0.25, 0.75, 0.2782], ["Al", 0.5, 0.0, 0.2782], ["Ga", 0.75, 0.25, 0.2782], ["Al", 0.5, 0.5, 0.2782], ["Ga", 0.75, 0.75, 0.2782], ["As", 0.1246, 0.375, 0.2318], ["As", 0.3754, 0.125, 0.2318], ["As", 0.1246, 0.875, 0.2318], ["As", 0.3754, 0.625, 0.2318], ["As", 0.6246, 0.375, 0.2318], ["As", 0.8754, 0.125, 0.2318], ["As", 0.6246, 0.875, 0.2318], ["As", 0.8754, 0.625, 0.2318], ["Al", 0.0, 0.25, 0.1855], ["Ga", 0.25, 0.0, 0.1855], ["Al", 0.0, 0.75, 0.1855], ["Ga", 0.25, 0.5, 0.1855], ["Al", 0.5, 0.25, 0.1855], ["Ga", 0.75, 0.0, 0.1855], ["Al", 0.5, 0.75, 0.1855], ["Ga", 0.75, 0.5, 0.1855], ["As", 0.1246, 0.125, 0.1391], ["As", 0.3754, 0.375, 0.1391], ["As", 0.1246, 0.625, 0.1391], ["As", 0.3754, 0.875, 0.1391], ["As", 0.6246, 0.125, 0.1391], ["As", 0.8754, 0.375, 0.1391], ["As", 0.6246, 0.625, 0.1391], ["As", 0.8754, 0.875, 0.1391], ["Al", 0.9989, 0.0028, 0.094], ["Ga", 0.2501, 0.2516, 0.0919], ["Al", 0.0038, 0.4999, 0.0912], ["Ga", 0.2526, 0.7456, 0.0919], ["Al", 0.5039, 0.9991, 0.0911], ["Ga", 0.7433, 0.2545, 0.0916], ["Al", 0.5032, 0.5004, 0.0902], ["Ga", 0.7509, 0.7466, 0.0911], ["As", 0.1238, 0.3706, 0.0435], ["As", 0.3888, 0.1379, 0.0452], ["As", 0.121, 0.874, 0.049], ["As", 0.3815, 0.6263, 0.0415], ["As", 0.6242, 0.3793, 0.0401], ["As", 0.877, 0.1322, 0.0489], ["As", 0.6223, 0.8675, 0.0419], ["As", 0.885, 0.6305, 0.0444], ["Al", 0.9757, 0.2651, 0.9966], ["Ga", 0.266, 0.9909, 0.0128], ["Al", 0.9837, 0.7799, 0.9973], ["Ga", 0.2676, 0.4808, 0.9999], ["Al", 0.4829, 0.2749, 0.9896], ["Ga", 0.7707, 0.9896, 0.0066], ["Al", 0.4781, 0.77, 0.9905], ["Ga", 0.7858, 0.4828, 0.999], ["Sc", 0.181, 0.9002, 0.8438], ["O", 0.3006, 0.1996, 0.52], ["O", 0.3229, 0.8763, 0.8009], ["O", 0.3745, 0.8845, 0.9862], ["O", 0.4563, 0.535, 0.605], ["Ti", 0.0432, 0.496, 0.8389], ["O", 0.3136, 0.8489, 0.6993], ["O", 0.6406, 0.7476, 0.5885], ["O", 0.745, 0.0462, 0.9486], ["O", 0.3966, 0.0787, 0.5925], ["O", 0.1166, 0.465, 0.7799], ["Sc", 0.8769, 0.926, 0.9157], ["Sc", 0.1374, 0.1429, 0.6775], ["O", 0.27, 0.034, 0.8731], ["O", 0.6779, 0.4745, 0.5611], ["O", 0.0868, 0.1612, 0.5583], ["O", 0.3331, 0.416, 0.667], ["O", 0.411, 0.296, 0.868], ["Ti", 0.1135, 0.8938, 0.6045], ["O", 0.087, 0.4448, 0.6118], ["Ti", 0.9858, 0.7658, 0.7993], ["O", 0.7332, 0.0186, 0.6561], ["O", 0.205, 0.5121, 0.8572], ["O", 0.7388, 0.4331, 0.8733], ["O", 0.8804, 0.3689, 0.9781], ["O", 0.5981, 0.1519, 0.49], ["O", 0.4269, 0.6473, 0.6811], ["Ti", 0.7153, 0.8184, 0.8479], ["O", 0.9348, 0.0083, 0.5066], ["O", 0.8137, 0.7837, 0.5116], ["Sc", 0.1825, 0.726, 0.7018], ["Ti", 0.9016, 0.8884, 0.5444], ["O", 0.2129, 0.238, 0.6192], ["O", 0.5482, 0.4837, 0.7316], ["Ti", 0.9216, 0.0404, 0.7677], ["O", 0.7374, 0.9682, 0.871], ["O", 0.323, 0.7788, 0.5109], ["O", 0.0921, 0.7417, 0.8429], ["O", 0.4511, 0.591, 0.8152], ["O", 0.3651, 0.3635, 0.9711], ["O", 0.8808, 0.8867, 0.9808], ["Sc", 0.0292, 0.6316, 0.5804], ["O", 0.8442, 0.4342, 0.6571], ["O", 0.943, 0.5927, 0.8009], ["O", 0.6707, 0.2067, 0.8665], ["Ti", 0.172, 0.431, 0.6653], ["Sc", 0.4145, 0.2375, 0.6479], ["O", 0.9801, 0.1956, 0.6431], ["Sc", 0.4957, 0.7048, 0.6227], ["O", 0.7786, 0.7767, 0.668], ["O", 0.4838, 0.2852, 0.5804], ["O", 0.9257, 0.3921, 0.745], ["Sc", 0.3081, 0.4152, 0.9073], ["O", 0.4761, 0.9851, 0.5198], ["Sc", 0.7401, 0.648, 0.5485], ["O", 0.891, 0.1685, 0.7998], ["O", 0.198, 0.245, 0.8942], ["Sc", 0.4932, 0.6626, 0.8765], ["O", 0.7387, 0.2276, 0.7104], ["O", 0.7923, 0.9721, 0.7419], ["Ti", 0.7981, 0.5813, 0.894], ["O", 0.8208, 0.7656, 0.8911], ["Sc", 0.2942, 0.5229, 0.7918], ["O", 0.1031, 0.3198, 0.6977], ["Ti", 0.0464, 0.284, 0.594], ["O", 0.1317, 0.6033, 0.5075], ["O", 0.1171, 0.748, 0.633], ["Ti", 0.5184, 0.4387, 0.5648], ["O", 0.8843, 0.2434, 0.575], ["O", 0.5654, 0.2312, 0.9426], ["O", 0.9671, 0.5612, 0.8876], ["O", 0.5496, 0.858, 0.6581], ["O", 0.8177, 0.7949, 0.7999], ["Sc", 0.7914, 0.3041, 0.8302], ["O", 0.4953, 0.0087, 0.9082], ["Ti", 0.1324, 0.1028, 0.9194], ["Sc", 0.6294, 0.0636, 0.7098], ["O", 0.3777, 0.8275, 0.6002], ["O", 0.6365, 0.5739, 0.6551], ["O", 0.6836, 0.3831, 0.7859], ["Ti", 0.6358, 0.0903, 0.9082], ["Ti", 0.6194, 0.3245, 0.7315], ["O", 0.0408, 0.1681, 0.9594], ["Sc", 0.5745, 0.352, 0.8925], ["O", 0.2427, 0.0214, 0.9529], ["O", 0.7771, 0.9311, 0.5797], ["Ti", 0.3014, 0.185, 0.8512], ["O", 0.5301, 0.2019, 0.7462], ["Sc", 0.8961, 0.2976, 0.6903], ["O", 0.0186, 0.1272, 0.7309], ["Sc", 0.1396, 0.6633, 0.9079], ["Ti", 0.5301, 0.139, 0.5527], ["Ti", 0.2485, 0.1331, 0.5684], ["O", 0.9778, 0.9725, 0.6021], ["O", 0.4829, 0.7655, 0.9327], ["O", 0.2226, 0.5388, 0.9449], ["O", 0.4715, 0.5003, 0.9008], ["Ti", 0.3571, 0.8923, 0.5463], ["O", 0.5481, 0.3364, 0.6708], ["O", 0.2125, 0.9657, 0.5557], ["Sc", 0.0505, 0.2843, 0.7772], ["O", 0.0413, 0.735, 0.745], ["Sc", 0.7582, 0.7824, 0.7343], ["O", 0.2723, 0.8062, 0.8939], ["O", 0.0252, 0.3655, 0.5298], ["O", 0.6118, 0.7083, 0.7529], ["O", 0.5238, 0.939, 0.7518], ["Sc", 0.83, 0.0885, 0.6087], ["O", 0.8452, 0.6133, 0.7189], ["O", 0.865, 0.6338, 0.6048], ["O", 0.9761, 0.3534, 0.8349], ["O", 0.2987, 0.1766, 0.7061], ["O", 0.5492, 0.8424, 0.84], ["O", 0.6646, 0.6457, 0.8543], ["O", 0.4126, 0.1113, 0.8086], ["Sc", 0.6078, 0.5603, 0.789], ["O", 0.0493, 0.7471, 0.9486], ["O", 0.1057, 0.5552, 0.6954], ["O", 0.3587, 0.3703, 0.7665], ["Ti", 0.3588, 0.2179, 0.7597], ["O", 0.1954, 0.9967, 0.6428], ["O", 0.7484, 0.5697, 0.9473], ["O", 0.0329, 0.7946, 0.5557], ["O", 0.2864, 0.6559, 0.7499], ["Sc", 0.3865, 0.9534, 0.6528], ["Sc", 0.8311, 0.395, 0.5473], ["O", 0.9062, 0.5517, 0.5292], ["O", 0.2125, 0.2136, 0.7998], ["O", 0.4644, 0.4675, 0.5118], ["Sc", 0.4305, 0.7575, 0.7355], ["Ti", 0.7938, 0.5868, 0.6582], ["O", 0.0219, 0.9324, 0.798], ["Ti", 0.4898, 0.4958, 0.6753], ["O", 0.6592, 0.1262, 0.5791], ["O", 0.8193, 0.2994, 0.4948], ["Ti", 0.4593, 0.9514, 0.8052], ["Ti", 0.6962, 0.8675, 0.6311], ["O", 0.6436, 0.6293, 0.4878], ["O", 0.0371, 0.9906, 0.8926], ["Ti", 0.3657, 0.9141, 0.9246], ["Sc", 0.9685, 0.2007, 0.5089], ["O", 0.4919, 0.0896, 0.67], ["Ti", 0.9843, 0.5445, 0.7431], ["O", 0.0988, 0.1325, 0.4692]]}, "definitions": "The barrier for holes is the channel's valence edge less the insulator's, and that for electrons is the insulator's conduction edge less the channel's. By our own rule, the glass's valence edge passes over one filled level for every 20 anions, which in oxides usually puts it 0.2 to 0.7 eV under the highest, and with nitrogen can put it further. Its conduction edge passes over up to as many empty levels that are spread over fewer than ten atoms.", "run_times": ["r²SCAN and HSE06 on the channel's crystal in our DFT code (8 atoms): 41 s on 16 vCPUs (AMD EPYC).", "melt, quench and vibrations of the glass with PET-MAD, 6 runs (110 atoms): 2,311 to 3,301 s each on 4 vCPUs (AMD EPYC).", "r²SCAN relaxation of the glass in our DFT code, 6 runs (110 atoms): 186 to 826 s each on 16 vCPUs (AMD EPYC, Intel Xeon).", "levels of the glass in our DFT code, once with HSE06 and twice with dielectric-dependent PBE0, 6 runs (110 atoms): 238 to 871 s each on 16 vCPUs (AMD EPYC, Intel Xeon).", "melt and quench of the insulator on the channel with PET-MAD, 10 runs (232 atoms): 546 to 1,466 s each on 16 vCPUs (AMD EPYC, Intel Xeon).", "r²SCAN relaxation of the stack in our DFT code, 10 runs (232 atoms): 196 to 830 s each on 16 vCPUs (AMD EPYC, Intel Xeon)."]}